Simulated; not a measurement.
{"formula": "Ca3MgTe4", "space_group": "P4/mmm", "property": "surface energy and band edges", "of": {"face": "(0 0 1)", "terminations": ["CaTe, with CaTe at 3.19 Å and MgTe at 6.23 Å beneath it as cut", "CaTe, with MgTe at 3.04 Å beneath it as cut"]}, "method": {"name": "r²SCAN+rVV10 on a slab, with HSE06 for the band edges that are marked so", "program": "dft", "known_error": "In our tests on ten faces, ionisation energies were on average 0.4 eV off in HSE06 and 0.8 in r²SCAN, and up to 1.1 and 1.7 too low (MgO), and seven faces' affinities 0.3 and 0.4 eV off on average, and up to 0.9 and 1.2; the surface energy is untested."}, "notes": ["The cut breaks 10.2 Ca–Te (3.16 to 3.23 Å) bonds per nm², for the two new faces together.", "The slab's two sides differ, so its energy and stress are their means, and any pair of numbers is in the order of the terminations.", "The slab is bare and stoichiometric. A learned potential (PET-OMat) chose its cut and starting positions, from which r²SCAN+rVV10 relaxed it, with its middle held. A reconstruction may have been missed.", "The remaining notes are on the crystal's structure and ground state.", "The gap in r²SCAN+rVV10 is typically 20 to 30% too narrow, by our tests.", "With spin–orbit coupling a gap in r²SCAN+rVV10 is usually too narrow, so it needn't be nearer the real one than the gap without."], "values": {"mean_surface_energy_J_per_m2": 0.44, "ionisation_energy_eV": [4.69, 4.31], "electron_affinity_eV": [2.85, 2.46], "ionisation_energy_hse06_eV": [4.86, 4.47], "electron_affinity_hse06_eV": [2.77, 2.38], "mean_tensile_surface_stress_averaged_over_directions_N_per_m": 0.7, "outer_atoms_move_out_from_slab_middle_A": [{"Ca": -0.15, "Te": 0.09}, {"Te": 0.07, "Ca": -0.09}]}, "structure": {"cell": {"a": 4.432, "c": 12.46}, "sites": [["Ca", "1a", 0, 0, 0], ["Ca", "2h", 0.5, 0.5, 0.2533], ["Mg", "1b", 0, 0, 0.5], ["Te", "1c", 0.5, 0.5, 0], ["Te", "1d", 0.5, 0.5, 0.5], ["Te", "2g", 0, 0, 0.259]], "relaxed_in": "r²SCAN+rVV10", "starting_structure": "a calculated one from the Alexandria database", "slab": {"atoms": 16, "thickness_A": 24.9, "surface_cell": {"a": 4.43, "b": 4.43, "gamma": 90.0}}}, "ground_state": {"method": "r²SCAN+rVV10", "program": "dft", "energy_above_hull_meV_per_atom": 36, "magnetic_order": "none"}, "notes_on_the_results": {"notes": ["The values leave out spin–orbit coupling, which takes the crystal's gap from 1.84 to 1.57 eV, and can move both band edges.", "Another cut of this face gives 0.38 J/m², as the mean of its two sides."]}, "run_times": {"this_property": ["The learned potential PET-OMat, first guess at the structure, which DFT may not use (8 atoms): 10 s on 4 vCPUs (AMD EPYC).", "The learned potential PET-OMat, screening and relaxations of candidate slabs, 3 runs (at most 128 atoms): from 30 s (1 face) to 4.5 min (14 faces) on 16 vCPUs (AMD EPYC), summing to 6.5 min.", "r²SCAN+rVV10 single point, 10 runs (cell with vacuum): from 14 s (32 atoms, 8 k-points) to 91 s (96 atoms, 4 k-points) on 16 vCPUs, summing to 7.4 min.", "r²SCAN+rVV10 single point, 13 runs: from 9 s (8 atoms, 50 k-points) to 44 s (32 atoms, 2 k-points, cell with vacuum) on 4 vCPUs (Intel Xeon), summing to 5.4 min.", "r²SCAN+rVV10 relaxation in a fixed cell, 9 runs (cell with vacuum): from 11 s (16 atoms, 16 k-points, 4 steps) to 65 s (48 atoms, 9 k-points, 5 steps) on 16 vCPUs, summing to 6.0 min.", "r²SCAN+rVV10 relaxation in a fixed cell (8 atoms, 16 k-points, cell with vacuum, 4 steps): 24 s on 4 vCPUs (Intel Xeon).", "r²SCAN+rVV10 single point with band energies, 5 runs (cell with vacuum): from 9 s (16 atoms, 25 k-points, bands at 23 k-points) to 2.4 min (32 atoms, 15 k-points, bands at 26 k-points) on 16 vCPUs, summing to 7.0 min.", "r²SCAN+rVV10 single point with band energies (8 atoms, 36 k-points, bands at 1 k-point): 9 s on 4 vCPUs (Intel Xeon).", "HSE06 single point with band energies (8 atoms, 36 k-points, bands at 2 k-points): 7 s on 16 vCPUs (AMD EPYC).", "HSE06 single point, 5 runs (cell with vacuum): from 12 s (8 atoms, 9 k-points) to 1.9 min (64 atoms, 2 k-points) on 16 vCPUs, summing to 3.4 min.", "Together these used 8.5 vCPU-hours.", "These runs were for 5 cuts of its faces together."]}}